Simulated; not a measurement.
{"formula": "Y5Ni2", "space_group": "C2/c", "property": "Bader charges", "method": {"name": "r²SCAN, with Bader's analysis of the density", "program": "our DFT code", "known_error": "In our tests on over 100 crystals, our DFT code's and VASP's mean charges of an element differed by 0.01 e in the median, and by about 0.3 e at most, in perchlorates, where our DFT code's match a calculation with all the electrons."}, "notes": ["Sites are numbered by element in the order of the structure's list, and are given only where an element's atoms differ by 0.05 e or more.", "A Bader charge is not an oxidation state: in a salt it's usually smaller, and in an alloy it also counts how the atoms share the space.", "Our own script averages the atoms' charges, and gives any maximum of the density on a bond between two like atoms of a non-metal or metalloid to those atoms.", "Electrons between the atoms, as in an electride, count as an atom's unless the density has a maximum there."], "structure": {"cell": {"a": 16.503, "b": 6.406, "c": 6.834, "beta": 96.03}, "sites": [["Y", "4e", 0, 0.0641, 0.25], ["Y", "8f", 0.096, 0.3938, 0.9186], ["Y", "8f", 0.2148, 0.0641, 0.3147], ["Ni", "8f", 0.1102, 0.2062, 0.5683]], "relaxed_in": "r²SCAN", "starting_structure": "a calculated one from the Alexandria database"}, "values": {"mean_charges_e": {"Y": 1.07, "Ni": -2.67}, "charges_of_unlike_sites_e": {"Y1": 1.25, "Y2": 1.16, "Y3": 0.89}, "mean_basin_volumes_Å3": {"Y": 22.2, "Ni": 34.4}}, "ground_state": {"method": "r²SCAN", "program": "our DFT code", "energy_above_hull_meV_per_atom": 6, "magnetic_order": "none"}, "run_times": {"this_property": ["Our DFT code, r²SCAN single point with Bader charges (14 atoms, 240 k-points): 29 s on 16 vCPUs (AMD EPYC)."]}}